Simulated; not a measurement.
{"property": "core-level binding energies and their shifts (XPS)", "surface": "Si(100)-(2×1), with one OH and one H on each dimer, and every OH on the same side of the row", "species": "HI (hydrogen iodide), after a reaction on the surface. It is split into I (bonded to the surface's Si) and H (bonded to the surface's Si). Within the adsorbate 1 I–H bond opened. Within the slab 1 Si–Si bond opened.", "structure_from": "r²SCAN+rVV10 in our DFT code relaxed it, after a search with a learned potential. That search was for the whole adsorbate and met this product on the way, so other products may lie lower, and the barrier to it wasn't calculated. In that functional it lies at -0.60 eV from the clean slab and the free adsorbate.", "series": ["Core levels of the products of the adsorption of the hydrogen halides on Si(100)-(2×1), with one OH and one H on each dimer, and every OH on the same side of the row, changing the halogen", "Core levels of the products of the adsorption of HI on Si(100), changing how the surface is ended"], "slab": "The slab was cut from the bulk crystal, with 7 atomic layers and an H-capped back. The lowest 2 layers and their H are held. The best arrangements from annealing with the learned potential PET-MAD-S were at most 0.01 eV lower in DFT. Here its cell has 56 Si, 25 H, 4 O and I in all, on 1.18 nm², which makes 0.85 of the added species per nm². The clean face is metastable, as a rearranged form of a slab of 84 atoms lies about 0.8 eV lower in r²SCAN+rVV10.", "definition": "A binding energy is the energy that takes one electron out of that atom's core shell, with the other electrons relaxed and the nuclei held, as in the main line of an X-ray photoelectron spectrum (XPS). It counts from the clean face's vacuum level, with the substrate's own lines held where they are on the clean face, as spectra are aligned in practice. A measured spectrum counts from the sample's Fermi level, and so lies several eV lower, so it's the distances between the lines here, the substrate's included, that compare with one. A shift is this line less the other, so that a positive one is a higher binding energy. Its initial-state part is the change in the depth of the shell's Kohn–Sham level without a hole, and its final-state part is the rest, which is negative where the hole is better screened. Satellites, multiplets and vibrations are left out.", "method": "Plane-wave PAW DFT in VASP 6.6.1, in r²SCAN, HSE06 and PBEsol, all on that one structure, with a cutoff of 450 eV, real-space projectors, Gaussian smearing of 0.05 eV, a shifted 2×2 mesh, and the Coulomb kernel cut off across the vacuum. The PAW files are Si_GW, H, O and I. Each energy is the difference of two self-consistent total energies, with and without the hole (ΔSCF). The hole is spherical and has no spin, and the rest of the core is frozen. The runs have no spin. The electron leaves the slab. Our own classical correction turns the thin slab, with a hole in every cell, into a thick solid with one hole. It treats the hole as a charge in a layered dielectric (after Komsa and Pasquarello, Phys. Rev. Lett. 110, 095505, 2013), whose permittivity is the slab's own answer to a field in r²SCAN. With a hole the bands' fillings are held, with few or no empty bands, so VASP's warnings of too few bands and of their order are expected. The energy is minimised until a step gains under 3 meV, or for at most 16 steps (twice, if those still gain over 30), in PBEsol from the ground state's orbitals, and then in each other functional from the last one's. That aims at the state which grows out of the ground state, though where the hole pulls an empty level down, electrons can drift into it. HSE06 took one point of that mesh, plus r²SCAN's change from there to the whole mesh. Charges are Bader's, from critic2, and count the hole's own. They're only a rough guide to a shift, since a hole makes its atom's basin swell, and the border between two atoms of one element moves easily. So a species' gain of Bader electrons overstates what the hole draws from the slab, most of all where its atom is bonded to the surface. A bond here is a distance within about 0.4 Å of the sum of two covalent radii.", "scale": "The calculation gives only differences, so each functional is made to match one measured line of each element, which no shift depends on: I 3d5/2 at 627.56 eV in HI gas (as given by Beach, 1985); Si 2p3/2 at 107.1 eV in SiH4 gas (our estimate from the 107.3 eV that Ozaki et al., 2016 give for Si 2p, which we take for the doublet's centre).", "known_errors": "Our lab check was on bare and ended faces of Si, Ge, diamond and SiC, small organic molecules on Si and Ge, and bare III–V faces. r²SCAN missed 31 measured shifts between two lines of one element in one sample by 0.12 eV on average, or 25% of their mean size (HSE06 by 0.12 eV and PBEsol by 0.14 eV), and by 0.6 at most, and had the right sign in 24 of the 25 of 0.2 eV or more. It missed 6 distances between lines of unlike elements by 0.17 eV on average, or 0.06% (HSE06 by 0.16 eV and PBEsol by 0.24 eV), and by 0.3 at most. In a change of those from one species or surface to another it missed by 0.23 eV, or 25% of the changes' mean size. That met our own marks. It had no case like this one, with such a species on this sort of substrate, so these values' errors may be larger. On the molecules by which we chose the PAW files, r²SCAN's shifts differed on average from those of all-electron PySCF, whose whole core relaxes, by 0.05 eV for I (1%; 3 molecules; 0.32 eV in the final-state part alone) and 0.18 eV for Si (7%; 6 molecules; 0.11 eV in the final-state part alone). In tests on a few insulators and semiconductors, a line moved by 0.03 eV on average and 0.16 at most with the holes twice as far apart, at the same coverage (21 holes, in PBEsol); by 0.03 eV on average and 0.10 at most with a thicker slab (9 holes, in PBEsol); by 0.01 eV on average and 0.08 at most with a finer k-mesh (15 holes, in PBEsol); by 0.03 eV on average and 0.13 at most with a cutoff of 600 eV and exact projectors (9 holes, in r²SCAN). No shift of a surface species from a free molecule was checked against measurements, and such a one also has the error of the face's vacuum level. The lines are for this coverage, and include the field of the species in the other cells. In three PBEsol tests outside metals, a quarter of the coverage moved a line by 0.14 to 0.37 eV, or 14 to 27% of the species' change to the vacuum level. A line also depends on its structure: bonds 0.02 Å shorter moved one molecule's Hf 4f by 0.22 eV.", "substrate": {"about": "Its own lines are of a hole on one atom near the clean slab's middle, which is only 6 Å under its outermost atoms, moved by their initial-state shifts to the mean of that element's atoms there.", "binding_energy_eV": {"Si 2p3/2": {"r²SCAN": 103.57, "HSE06": 103.68, "PBEsol": 103.71}}, "standard_deviation_of_those_atoms'_levels_in_r²SCAN_eV": {"Si": 0.15}, "electronic_permittivity_in_the_slab's_middle_in_r²SCAN": 11.2, "change_of_the_vacuum_level_from_the_clean_face's_in_r²SCAN_eV": 0.35}, "lines": [{"line": "I 3d5/2", "atom": "I1", "which_is": "I, bonded to Si of the surface", "atoms_like_it_with_itself": 1, "bond_lengths_ang": {"surface Si": [2.53]}, "hydrogen_bonds": ["accepted from O, 2.71 Å from the H"], "height_over_the_clean_face's_outermost_heavy_atom_ang": 0.6, "binding_energy_eV": {"r²SCAN": 624.25, "HSE06": 624.27, "PBEsol": 624.23}, "shifts": [{"from": "free HI's I bonded to H", "eV": {"r²SCAN": -3.31, "HSE06": -3.29, "PBEsol": -3.33}, "initial-state_part_in_r²SCAN_eV": -0.61, "final-state_part_in_r²SCAN_eV": -2.7}], "in_r²SCAN": {"bader_charge_without_and_with_the_hole_e": [-0.53, 0.09], "species'_gain_of_bader_electrons_with_the_hole": 0.38, "correction_for_the_hole's_images_already_included_eV": 2.69}}, {"line": "Si 2p3/2", "atom": "Si2", "which_is": "surface Si bonded to O and 2 Si, and to I of the species", "atoms_like_it_with_itself": 1, "bond_lengths_ang": {"O": [1.65], "Si": [2.4, 2.41], "species I": [2.53]}, "height_over_the_clean_face's_outermost_heavy_atom_ang": -0.8, "binding_energy_eV": {"r²SCAN": 105.28, "HSE06": 105.4, "PBEsol": 105.27}, "shifts": [{"from": "the substrate's own line", "eV": {"r²SCAN": 1.71, "HSE06": 1.72, "PBEsol": 1.56}, "initial-state_part_in_r²SCAN_eV": 1.27, "final-state_part_in_r²SCAN_eV": 0.44}], "in_r²SCAN": {"bader_charge_without_and_with_the_hole_e": [1.21, 0.34], "correction_for_the_hole's_images_already_included_eV": 2.48}}, {"line": "Si 2p3/2", "atom": "Si3", "which_is": "surface Si bonded to H and 3 Si", "atoms_like_it_with_itself": 1, "bond_lengths_ang": {"H": [1.49], "Si": [2.33, 2.34, 2.36]}, "height_over_the_clean_face's_outermost_heavy_atom_ang": -2.9, "binding_energy_eV": {"r²SCAN": 103.56, "HSE06": 103.68, "PBEsol": 103.66}, "shifts": [{"from": "the substrate's own line", "eV": {"r²SCAN": -0.01, "HSE06": 0.0, "PBEsol": -0.05}, "initial-state_part_in_r²SCAN_eV": -0.19, "final-state_part_in_r²SCAN_eV": 0.18}], "in_r²SCAN": {"bader_charge_without_and_with_the_hole_e": [0.59, -0.8], "correction_for_the_hole's_images_already_included_eV": 2.33}}], "agreement_of_the_functionals": {"shifts_whose_sign_they_agree_on": 2, "shifts_whose_sign_they_disagree_on": 0, "other_shifts_within_0.1_eV_of_zero_in_one_or_more": 1, "their_mean_span": "0.08 eV, or 5% of the shifts' mean size"}, "clean_face's_top_atoms'_binding_energies_in_r²SCAN_eV": ["Si bonded to O and 3 Si, 1.5 Å deep: 104.55", "Si bonded to H and 3 Si, 1.5 Å deep: 103.77", "Si bonded to 4 Si, 2.8 Å deep: 103.48"], "structure": {"about": "In Å, with z along the outward normal. The atoms with lines are numbered, and the rest of the species and the slab's nearest atoms follow.", "cell_ang": [[10.872, 0.0, 0.0], [0.0, 10.872, 0.0], [0.0, 0.0, 22.0]], "atoms": ["I1 0.00 0.00 0.00", "Si2 2.08 -0.22 -1.43", "Si3 -0.62 -1.45 -3.52", "H 0.37 -0.56 -2.85", "O 3.25 0.16 -0.33", "H 3.30 1.08 -0.01", "Si 0.76 -2.71 -4.91", "Si -1.99 0.03 -4.71", "Si -1.47 -3.19 -2.17", "Si 3.11 -2.30 -2.08", "Si 2.28 1.34 -3.25", "H -1.58 -2.20 -0.16", "H 3.64 -2.88 -0.81", "Si 4.13 2.36 -2.21", "Si 4.82 -1.26 -3.35", "O -2.08 -2.86 -0.66", "O 3.72 2.84 -0.65"]}, "run_times": ["the ground state of a slab in VASP, in PBEsol and then r²SCAN, with its answer to a field (86 atoms): 814 s on 16 vCPUs (AMD EPYC).", "the ground state of a slab in VASP, in PBEsol and then r²SCAN and then HSE06 (86 atoms): 473 s on 16 vCPUs (AMD EPYC).", "a core hole of a slab in VASP, in PBEsol and then r²SCAN, 3 runs (86 atoms): 212 to 280 s each on 16 vCPUs (AMD EPYC).", "a core hole of a slab in VASP, in PBEsol and then r²SCAN and then HSE06, 3 runs (86 atoms): 258 to 483 s each on 16 vCPUs (AMD EPYC, Intel Xeon)."]}